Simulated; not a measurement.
{"material": "amorphous SiO₂/largely crystalline HfO₂ with an oxide layer of 75% Y and 25% Ge", "family": "dipole layers between amorphous silica and largely crystalline hafnia", "design": {"dopant": "Y", "codopant": "Ge", "share": 25}, "added_cations_1e14_per_cm2": {"Ge": 1.81, "Y": 5.44}, "method": "Learned potentials made this structure. NEP89 quenched the two films, and PET-MAD relaxed them, and then, with every mass set to 25 u, melted the middle of the stack at 5000 K, held it at 3200 K for 4.5 ps, cooled it to 1400 K in 9 ps and then to 100 K, and relaxed it. r²SCAN at 500 eV (PAW, Γ point, dipole correction) then relaxed it for up to 12 steps, towards 0.12 eV/Å. Atoms tagged 0 stayed where the potentials put them, and those tagged 2 moved as one body. The undoped stacks' and crystalline oxides' values were calculated beforehand in the DFT code, with the same PAW files. A threshold shift is the vacuum step of a blank, which is the same stack with a layer of HfO₂, less this stack's.", "check_against_measurements": "This method missed its check: for six elements, differences between mean shifts were 0.32 V off, where 0.25 was allowed and predicting no change gives 0.44. That supports a large change's direction, and not its size. The other quantities are unchecked. No measured shift was compared for Ge. Measured with Y alone, in other stacks: −0.14 V for 0.1 nm of its oxide, and −0.22 V for 0.7 nm (Zheng et al., IEEE Transactions on Electron Devices, 2022).", "limits": "There is no silicon channel, gate metal or fixed charge, and the layer was put at the interface by hand. The potentials have no explicit long-range electrostatics. PET-MAD's energies favour large dipoles more than r²SCAN's do, so it probably exaggerates differences between layers. The slab's free faces can set its gap. The melt's height is fixed by an assumed volume for each oxide, which the added thickness mostly repeats.", "note": "This is one small glass. Its step scatters from glass to glass by 0.6 to 1.2 V, depending on the layer, so only the mean of many is a prediction. A state's shares are as the DFT code divides it among the atoms, and another division would give other shares.", "zero_of_the_shifts": "The blank only adds HfO₂ to HfO₂, which should shift nothing, yet its vacuum step lies 0.26 ± 0.05 V from that of the stack with no layer, for an unknown cause. So the zero of these shifts is unsure by about that much, and those from the blank were mostly more negative than the measured ones.", "threshold_shift_of_all_cells_V": {"mean": -0.322, "standard_error": 0.075, "cells": 128, "mean_from_the_stack_with_no_layer": -0.057}, "r2SCAN": {"vacuum_step_hafnia_less_silica_eV": -1.236, "slab_gap_eV": 4.113, "highest_filled_state_shares": {"O": 0.95, "Si": 0.02, "Hf": 0.0, "Ge": 0.0, "Y": 0.02}, "lowest_empty_state_shares": {"O": 0.5, "Si": 0.01, "Hf": 0.2, "Ge": 0.22, "Y": 0.07}, "threshold_shift_V": -0.335, "largest_force_left_eV_per_angstrom": 0.747, "dopants": {"Ge": {"effective_coordination_number": 5.2, "oxygen_bond_angstrom": 1.893, "share_of_its_oxygens_on_Si": 0.27, "share_of_its_oxygens_on_Hf": 0.64}, "Y": {"effective_coordination_number": 5.12, "oxygen_bond_angstrom": 2.284, "share_of_its_oxygens_on_Si": 0.5, "share_of_its_oxygens_on_Hf": 0.54}}, "Si_O_Si_bridges": 42, "oxygens_on_one_Si": 12, "O_O_bonds": 0}, "structure_from_the_learned_potentials": {"cell_angstrom": [10.5, 10.5, 29.0], "elements": "O Si Si O O Si Si O O Si O O O O O O Si Si O O O O O Si O O O O O Si O O Si Si Si O O O O O Si O Si O O Si O Si O O O O O O Si Si Si O Si O Si O O O O O Si Si Si O O O O O O O Hf O O Hf Hf O Hf O Hf O O Hf O O O Hf O O Hf O Hf O O Hf O O O O Hf O O O Hf Hf O O O Hf O Hf O Hf O O O Hf O Hf O Hf O O O Hf O O Hf O O Hf O Hf O O O Hf O O Ge Y O Y Y Y O O O O O O O Ge O O Y O O Y O", "tags": "011101101001001000001100111100000101100011010011010001100011010011011000122121121211212112122221111211222212211222212111211221121211122122112122111111111111111111111", "positions_angstrom": [[3.617, 1.126, 7.289], [2.438, 4.128, 15.671], [6.698, 1.621, 10.938], [7.854, 0.908, 10.052], [2.63, 7.328, 5.462], [7.374, 5.831, 11.565], [0.878, 2.636, 10.194], [6.095, 4.151, 5.699], [10.22, 5.793, 13.684], [1.507, 3.139, 6.085], [9.418, 0.23, 5.916], [1.863, 8.147, 9.926], [2.141, 4.634, 5.846], [0.182, 6.115, 5.908], [6.121, 2.873, 10.064], [10.441, 2.784, 5.753], [6.279, 2.517, 5.89], [1.749, 6.162, 6.238], [7.219, 9.412, 6.768], [8.988, 1.961, 7.839], [3.948, 9.89, 13.152], [8.165, 7.007, 12.464], [2.459, 2.173, 5.188], [8.832, 9.543, 6.869], [8.809, 3.61, 14.046], [4.634, 8.58, 10.954], [0.217, 8.015, 12.13], [2.469, 6.596, 12.114], [9.32, 8.074, 6.473], [2.61, 7.685, 8.558], [4.846, 8.746, 6.229], [6.202, 2.205, 7.488], [6.778, 5.261, 6.69], [9.69, 7.214, 13.098], [9.443, 6.507, 6.844], [10.431, 1.327, 9.959], [7.3, 2.207, 12.334], [1.699, 2.822, 7.68], [9.465, 6.393, 8.476], [7.808, 2.2, 5.438], [1.354, 7.268, 11.195], [6.141, 6.449, 10.69], [3.26, 8.761, 6.006], [0.472, 5.995, 10.66], [5.09, 1.649, 5.173], [9.194, 1.832, 6.214], [2.413, 2.06, 9.788], [5.108, 9.736, 12.043], [9.324, 9.931, 8.367], [0.02, 3.869, 9.396], [3.969, 6.852, 8.872], [2.619, 8.9, 7.483], [6.53, 4.688, 8.19], [3.367, 4.267, 14.374], [7.299, 3.374, 13.468], [3.077, 2.262, 8.316], [6.088, 8.315, 7.135], [6.265, 6.781, 6.645], [9.856, 5.321, 9.699], [1.071, 3.154, 11.691], [3.602, 1.123, 5.658], [6.816, 4.786, 12.7], [8.343, 5.433, 6.345], [1.749, 6.509, 7.846], [5.471, 0.608, 11.217], [1.908, 7.376, 15.115], [5.746, 3.326, 8.567], [9.15, 0.906, 9.082], [5.174, 7.502, 9.884], [5.972, 8.356, 8.768], [3.092, 10.142, 5.155], [4.138, 3.494, 8.416], [9.206, 8.435, 17.293], [0.316, 7.96, 21.821], [0.364, 9.712, 23.776], [9.52, 9.717, 19.792], [1.73, 9.71, 22.301], [3.932, 9.98, 16.627], [9.325, 0.739, 17.661], [6.979, 2.703, 22.32], [0.142, 8.123, 19.712], [5.568, 0.958, 21.831], [8.173, 2.598, 18.024], [4.313, 1.643, 18.496], [9.571, 4.454, 23.412], [2.568, 2.693, 16.497], [8.423, 9.707, 23.841], [10.239, 4.638, 19.719], [1.204, 4.382, 18.406], [8.09, 4.453, 22.033], [10.01, 6.036, 16.549], [6.979, 6.204, 22.319], [3.166, 9.708, 23.835], [8.425, 6.207, 23.841], [1.73, 2.709, 22.298], [6.973, 8.335, 18.081], [5.689, 8.066, 19.64], [3.901, 4.504, 19.131], [6.904, 0.732, 18.106], [6.982, 9.705, 22.315], [1.594, 9.689, 20.12], [6.769, 9.702, 20.276], [5.609, 2.703, 23.792], [5.564, 4.453, 21.833], [1.729, 6.21, 22.301], [2.845, 7.96, 22.017], [9.457, 6.536, 19.354], [8.094, 7.955, 22.028], [9.569, 7.956, 23.411], [5.973, 4.527, 19.261], [6.555, 6.264, 20.193], [5.565, 7.949, 21.832], [8.424, 2.703, 23.845], [9.571, 0.957, 23.41], [5.61, 6.202, 23.792], [2.904, 9.603, 18.304], [0.314, 4.458, 21.82], [5.689, 0.856, 19.776], [9.596, 2.632, 19.581], [1.438, 7.988, 18.002], [0.366, 2.709, 23.777], [2.707, 2.835, 18.603], [6.683, 2.698, 20.079], [4.312, 4.457, 23.413], [5.608, 9.706, 23.782], [2.586, 6.09, 18.452], [3.918, 7.559, 18.694], [2.848, 0.958, 22.015], [7.788, 5.681, 15.669], [4.312, 7.956, 23.413], [1.424, 6.255, 20.159], [9.419, 8.158, 14.402], [0.152, 0.854, 19.688], [2.843, 4.462, 22.017], [0.365, 6.207, 23.778], [0.337, 8.093, 15.934], [0.318, 0.963, 21.819], [4.314, 0.956, 23.412], [1.577, 0.916, 18.161], [1.658, 2.487, 20.229], [8.096, 0.956, 22.025], [8.143, 6.461, 17.623], [3.167, 2.708, 23.828], [3.167, 6.21, 23.832], [9.503, 4.734, 15.314], [0.486, 1.49, 16.242], [0.868, 9.987, 15.752], [7.146, 8.314, 14.443], [5.564, 5.136, 15.623], [5.524, 1.302, 16.348], [4.358, 9.784, 19.644], [9.338, 3.209, 16.539], [5.331, 7.222, 14.956], [6.243, 3.049, 14.687], [8.484, 5.168, 10.589], [6.28, 3.209, 17.43], [6.118, 5.833, 17.701], [8.02, 9.811, 17.473], [6.458, 9.293, 12.805], [3.052, 5.277, 16.667], [1.635, 4.755, 12.916], [7.2, 10.103, 15.893], [8.261, 4.579, 18.696], [3.6, 8.578, 14.784], [0.882, 4.027, 15.123]]}, "structure_after_r2SCAN": {"cell_angstrom": [10.5, 10.5, 29.0], "elements": "O Si Si O O Si Si O O Si O O O O O O Si Si O O O O O Si O O O O O Si O O Si Si Si O O O O O Si O Si O O Si O Si O O O O O O Si Si Si O Si O Si O O O O O Si Si Si O O O O O O O Hf O O Hf Hf O Hf O Hf O O Hf O O O Hf O O Hf O Hf O O Hf O O O O Hf O O O Hf Hf O O O Hf O Hf O Hf O O O Hf O Hf O Hf O O O Hf O O Hf O O Hf O Hf O O O Hf O O Ge Y O Y Y Y O O O O O O O Ge O O Y O O Y O", "tags": "011101101001001000001100111100000101100011010011010001100011010011011000122121121211212112122221111211222212211222212111211221121211122122112122111111111111111111111", "positions_angstrom": [[3.617, 1.126, 7.289], [2.365, 3.996, 15.15], [6.641, 1.542, 10.809], [7.79, 0.823, 9.943], [2.63, 7.328, 5.462], [7.275, 5.756, 11.422], [0.86, 2.616, 10.168], [6.095, 4.151, 5.699], [10.056, 5.961, 13.426], [1.507, 3.139, 6.085], [9.418, 0.23, 5.916], [1.822, 8.221, 9.875], [2.141, 4.634, 5.846], [0.182, 6.115, 5.908], [6.146, 2.891, 10.048], [10.441, 2.784, 5.753], [6.279, 2.517, 5.89], [1.749, 6.162, 6.238], [7.219, 9.412, 6.768], [8.988, 1.961, 7.839], [3.781, 10.001, 12.909], [7.858, 7.008, 12.34], [2.459, 2.173, 5.188], [8.832, 9.543, 6.869], [8.723, 3.674, 13.68], [4.593, 8.5, 10.935], [-0.238, 8.118, 11.744], [2.138, 7.17, 12.391], [9.32, 8.074, 6.473], [2.61, 7.685, 8.558], [4.846, 8.746, 6.229], [6.202, 2.205, 7.488], [6.778, 5.261, 6.69], [9.384, 7.323, 12.859], [9.443, 6.507, 6.844], [10.386, 1.328, 9.963], [7.283, 2.038, 12.203], [1.699, 2.822, 7.68], [9.465, 6.393, 8.476], [7.808, 2.2, 5.438], [1.154, 7.496, 11.149], [6.065, 6.326, 10.521], [3.26, 8.761, 6.006], [0.619, 6.005, 10.622], [5.09, 1.649, 5.173], [9.194, 1.832, 6.214], [2.395, 2.039, 9.779], [4.991, 9.796, 11.891], [9.324, 9.931, 8.367], [0.048, 3.89, 9.369], [3.969, 6.852, 8.872], [2.619, 8.9, 7.483], [6.53, 4.688, 8.19], [3.23, 4.33, 13.842], [7.215, 3.296, 13.216], [3.077, 2.262, 8.316], [6.088, 8.315, 7.135], [6.265, 6.781, 6.645], [9.913, 5.34, 9.682], [0.991, 3.134, 11.664], [3.602, 1.123, 5.658], [6.653, 4.654, 12.434], [8.343, 5.433, 6.345], [1.749, 6.509, 7.846], [5.345, 0.59, 10.951], [1.922, 7.074, 15.536], [5.746, 3.326, 8.567], [9.131, 0.893, 9.06], [5.163, 7.483, 9.839], [5.972, 8.356, 8.768], [3.092, 10.142, 5.155], [4.138, 3.494, 8.416], [9.126, 8.525, 16.999], [0.148, 8.074, 21.226], [0.196, 9.825, 23.181], [9.284, 9.909, 19.259], [1.562, 9.824, 21.706], [3.799, 9.969, 16.079], [9.19, 0.836, 17.114], [6.811, 2.817, 21.725], [-0.132, 8.281, 19.171], [5.4, 1.072, 21.236], [7.98, 2.706, 17.559], [4.141, 1.73, 17.883], [9.403, 4.568, 22.817], [2.408, 2.497, 15.806], [8.255, 9.821, 23.246], [10.128, 4.745, 19.14], [1.033, 4.462, 17.748], [7.922, 4.567, 21.438], [9.817, 6.091, 16.238], [6.811, 6.318, 21.724], [2.998, 9.822, 23.24], [8.257, 6.321, 23.246], [1.562, 2.823, 21.703], [6.809, 8.426, 17.524], [5.454, 8.14, 19.046], [3.707, 4.612, 18.704], [6.767, 0.844, 17.625], [6.814, 9.819, 21.72], [1.374, 9.816, 19.571], [6.542, 9.784, 19.687], [5.441, 2.817, 23.197], [5.395, 4.566, 21.238], [1.561, 6.324, 21.706], [2.677, 8.074, 21.422], [9.25, 6.626, 18.966], [7.925, 8.069, 21.433], [9.401, 8.07, 22.816], [5.712, 4.609, 18.788], [6.408, 6.391, 19.62], [5.397, 8.062, 21.238], [8.256, 2.817, 23.25], [9.403, 1.07, 22.815], [5.442, 6.315, 23.197], [2.704, 9.697, 17.705], [0.145, 4.572, 21.225], [5.468, 0.944, 19.208], [9.439, 2.739, 19.07], [1.177, 8.161, 17.576], [0.198, 2.823, 23.182], [2.578, 3.012, 17.951], [6.503, 2.781, 19.538], [4.144, 4.571, 22.818], [5.44, 9.819, 23.187], [2.333, 6.239, 17.685], [3.698, 7.634, 18.081], [2.679, 1.071, 21.42], [7.634, 5.729, 15.284], [4.144, 8.07, 22.818], [1.277, 6.319, 19.513], [9.174, 8.263, 14.151], [0.017, 0.991, 19.114], [2.675, 4.576, 21.422], [0.197, 6.321, 23.183], [0.146, 8.068, 15.653], [0.15, 1.077, 21.224], [4.145, 1.07, 22.817], [1.404, 0.986, 17.569], [1.545, 2.623, 19.604], [7.928, 1.069, 21.43], [7.927, 6.517, 17.274], [2.998, 2.822, 23.233], [2.998, 6.324, 23.238], [9.338, 4.786, 15.001], [0.345, 1.427, 15.64], [0.827, 9.879, 15.22], [6.868, 8.296, 14.288], [5.409, 5.061, 15.262], [5.31, 1.23, 15.834], [4.147, 9.872, 19.056], [9.22, 3.282, 16.106], [5.039, 7.13, 14.469], [6.126, 2.966, 14.381], [8.559, 5.218, 10.592], [6.099, 3.372, 16.979], [5.902, 5.966, 17.244], [7.907, 9.929, 17.072], [6.34, 9.45, 12.688], [3.164, 4.827, 16.325], [1.439, 4.916, 12.645], [7.086, 10.166, 15.484], [8.107, 4.665, 18.21], [3.253, 8.289, 14.144], [0.784, 4.155, 14.713]]}, "run_times": ["melt and quench of 2 cells with the learned potential PET-MAD, 64 runs (165 atoms): 2,286 to 6,324 s each on 4 vCPUs (AMD EPYC, Intel Xeon).", "r²SCAN relaxation, 128 runs (165 atoms): 93 to 1,275 s each on 16 vCPUs (AMD EPYC, Intel Xeon).", "HSE06 single point, 4 runs (165 atoms): 415 to 929 s each on 16 vCPUs (AMD EPYC, Intel Xeon)."]}